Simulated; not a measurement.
{"formula": "LiSbF6", "space_group": "R-3", "property": "Bader charges", "method": {"name": "r²SCAN, with Bader's analysis of the density", "program": "our DFT code", "known_error": "In our tests on over 100 crystals, our DFT code's and VASP's mean charges of an element differed by 0.01 e in the median, and by about 0.3 e at most, in perchlorates, where our DFT code's match a calculation with all the electrons."}, "notes": ["A Bader charge is not an oxidation state: in a salt it's usually smaller, and in an alloy it also counts how the atoms share the space.", "Our own script averages the atoms' charges, and gives any maximum of the density on a bond between two like atoms of a non-metal or metalloid to those atoms.", "The values leave out spin–orbit coupling.", "The remaining notes are on the crystal's structure and ground state.", "The gap of a halide in r²SCAN is typically 25 to 35% too narrow, by our tests."], "caution": "The crystal's structure or ground state is in some doubt; see the notes after the results.", "values": {"mean_charges_e": {"Li": 0.93, "Sb": 3.43, "F": -0.73}, "mean_basin_volumes_Å3": {"Li": 3.0, "Sb": 8.1, "F": 15.1}}, "structure": {"cell": {"a": 5.09, "c": 13.609}, "sites": [["Li", "3a", 0, 0, 0], ["Sb", "3b", 0, 0, 0.5], ["F", "18f", 0.0113, 0.3856, 0.2471]], "relaxed_in": "r²SCAN", "starting_structure": "a calculated one from the Materials Project"}, "ground_state": {"method": "r²SCAN", "program": "our DFT code", "energy_above_hull_meV_per_atom": 0, "magnetic_order": "none"}, "notes_on_the_results": {"notes": ["The remaining notes are on the crystal's structure and ground state.", "Learned potentials relaxed some other structures of this formula and put them higher, and DFT didn't calculate them, so one may still be lower."]}, "run_times": {"this_property": ["Our DFT code, r²SCAN single point with Bader charges (8 atoms, 432 k-points): 7 s on 4 vCPUs (AMD EPYC)."]}}